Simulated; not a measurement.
{"formula": "TlGdMo2O8", "space_group": "P-3m1", "property": "Bader charges", "method": {"name": "r²SCAN, with Bader's analysis of the density", "program": "our DFT code", "known_error": "In our tests on over 100 crystals, our DFT code's and VASP's mean charges of an element differed by 0.01 e in the median, and by about 0.3 e at most, in perchlorates, where our DFT code's match a calculation with all the electrons."}, "notes": ["Sites are numbered by element in the order of the structure's list, and are given only where an element's atoms differ by 0.05 e or more.", "A Bader charge is not an oxidation state: in a salt it's usually smaller, and in an alloy it also counts how the atoms share the space.", "Our own script averages the atoms' charges, and gives any maximum of the density on a bond between two like atoms of a non-metal or metalloid to those atoms.", "The values leave out spin–orbit coupling.", "The remaining notes are on the crystal's structure and ground state.", "In a wide-gap oxide of Ti, V, Nb, Ta, Mo or W, the gap in r²SCAN is typically 0 to 15% below the measured edge of absorption, by our tests.", "r²SCAN can choose the wrong magnetic order, or give one to a crystal that really has none."], "caution": "The crystal's structure or ground state is in some doubt; see the notes after the results.", "values": {"mean_charges_e": {"Tl": 0.87, "Gd": 2.28, "Mo": 2.73, "O": -1.08}, "charges_of_unlike_sites_e": {"O1": -0.94, "O2": -1.12}, "mean_basin_volumes_Å3": {"Tl": 29.6, "Gd": 15.0, "Mo": 11.5, "O": 19.4}}, "structure": {"cell": {"a": 6.015, "c": 7.584}, "sites": [["Tl", "1a", 0, 0, 0], ["Gd", "1b", 0, 0, 0.5], ["Mo", "2d", "1/3", "2/3", 0.2359], ["O", "2d", "1/3", "2/3", 1.0091], ["O", "6i", 0.1716, 0.8284, 0.3128]], "relaxed_in": "r²SCAN", "starting_structure": "a calculated one from the Open Quantum Materials Database"}, "ground_state": {"method": "r²SCAN", "program": "our DFT code", "energy_above_hull_meV_per_atom": 39, "magnetic_order": "ferromagnetic", "kind_of_order_is_decided_in_this_method": false}, "notes_on_the_results": {"notes": ["The basins leave out 6% of the cell, where the density is under 0.001 electrons per bohr³.", "The remaining notes are on the crystal's structure and ground state.", "The crystal lies 39 meV per atom above another structure of this formula, one from the Materials Project in space group Pbcn.", "The magnetic order is undecided, since the lowest states are too close to rank with confidence.", "The gap depends on the order: in r²SCAN and on the same k-points, another state, with opposed spins and no net moment, has a gap that is 0.08 eV wider."]}, "run_times": {"this_property": ["Our DFT code, r²SCAN single point with Bader charges (12 atoms, 144 k-points, spin-polarised): 86 s on 4 vCPUs (Intel Xeon)."]}}